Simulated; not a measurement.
{"material": "amorphous SiO₂/largely crystalline HfO₂ with an oxide layer of 50% Hg and 50% La", "family": "dipole layers between amorphous silica and largely crystalline hafnia", "design": {"dopant": "La", "codopant": "Hg", "share": 50}, "added_cations_1e14_per_cm2": {"Hg": 3.63, "La": 3.63}, "method": "Learned potentials made this structure. NEP89 quenched the two films, and PET-MAD relaxed them, and then, with every mass set to 25 u, melted the middle of the stack at 5000 K, held it at 3200 K for 4.5 ps, cooled it to 1400 K in 9 ps and then to 100 K, and relaxed it. r²SCAN at 500 eV (PAW, Γ point, dipole correction) then relaxed it for up to 12 steps, towards 0.12 eV/Å. Atoms tagged 0 stayed where the potentials put them, and those tagged 2 moved as one body. The undoped stacks' and crystalline oxides' values were calculated beforehand in the DFT code, with the same PAW files. A threshold shift is the vacuum step of a blank, which is the same stack with a layer of HfO₂, less this stack's.", "check_against_measurements": "This method missed its check: for six elements, differences between mean shifts were 0.32 V off, where 0.25 was allowed and predicting no change gives 0.44. That supports a large change's direction, and not its size. The other quantities are unchecked. No measured shift was compared for Hg.", "limits": "There is no silicon channel, gate metal or fixed charge, and the layer was put at the interface by hand. The potentials have no explicit long-range electrostatics. PET-MAD's energies favour large dipoles more than r²SCAN's do, so it probably exaggerates differences between layers. The slab's free faces can set its gap. The melt's height is fixed by an assumed volume for each oxide, which the added thickness mostly repeats.", "note": "This is one small glass. Its step scatters from glass to glass by 0.6 to 1.2 V, depending on the layer, so only the mean of many is a prediction. A state's shares are as the DFT code divides it among the atoms, and another division would give other shares.", "zero_of_the_shifts": "The blank only adds HfO₂ to HfO₂, which should shift nothing, yet its vacuum step lies 0.26 ± 0.05 V from that of the stack with no layer, for an unknown cause. So the zero of these shifts is unsure by about that much, and those from the blank were mostly more negative than the measured ones.", "r2SCAN": {"vacuum_step_hafnia_less_silica_eV": -0.351, "slab_gap_eV": 1.702, "highest_filled_state_shares": {"O": 0.95, "Si": 0.0, "Hf": 0.05, "Hg": 0.0, "La": 0.0}, "lowest_empty_state_shares": {"O": 0.51, "Si": 0.05, "Hf": 0.0, "Hg": 0.43, "La": 0.01}, "threshold_shift_V": -1.329, "largest_force_left_eV_per_angstrom": 0.769, "dopants": {"Hg": {"effective_coordination_number": 2.48, "oxygen_bond_angstrom": 2.097, "share_of_its_oxygens_on_Si": 0.78, "share_of_its_oxygens_on_Hf": 0.22}, "La": {"effective_coordination_number": 5.53, "oxygen_bond_angstrom": 2.41, "share_of_its_oxygens_on_Si": 0.5, "share_of_its_oxygens_on_Hf": 0.68}}, "Si_O_Si_bridges": 40, "oxygens_on_one_Si": 16, "O_O_bonds": 0}, "structure_from_the_learned_potentials": {"cell_angstrom": [10.5, 10.5, 29.0], "elements": "O O Si O O Si O Si Si O O O Si O O O O O O O O O O Si O O O O O Si Si O Si Si O O O O Si O O O O Si Si O Si Si Si O O Si Si O Si O O O Si O O O Si O Si O O Si O O O Si O O Hf O O O Hf O Hf O O O O O O Hf O O Hf O O O O O Hf O Hf O Hf O Hf O Hf Hf O Hf Hf Hf O Hf O O Hf O O Hf O Hf O Hf O O O O O O O O Hf Hf O Hf O O O O Hf O Hf O O O Hg La Hg O O O O La O La Hg O O La O O Hg O", "tags": "101110010000011110111100011001100101111000100010100000101101001000011010121221211211122112111121122211222212222121212122112212211112111222211212111111111111111111", "positions_angstrom": [[7.929, 9.082, 11.19], [4.267, 9.809, 8.645], [2.528, 2.789, 10.33], [1.359, 7.507, 11.96], [1.155, 2.526, 11.181], [1.011, 0.326, 6.598], [6.202, 9.382, 6.725], [6.085, 5.958, 16.628], [4.406, 6.244, 7.067], [1.91, 1.123, 5.496], [3.037, 5.492, 7.457], [6.726, 3.792, 5.037], [10.164, 8.204, 6.485], [1.259, 6.594, 9.642], [5.438, 6.425, 18.131], [3.835, 3.248, 11.127], [9.352, 3.9, 10.744], [7.624, 4.59, 7.455], [2.478, 9.753, 10.68], [5.83, 7.142, 15.605], [1.37, 9.594, 13.284], [2.962, 1.442, 9.567], [8.337, 10.475, 7.715], [10.288, 6.881, 9.027], [7.386, 8.302, 8.764], [2.031, 3.892, 9.218], [6.605, 6.804, 10.91], [5.408, 3.419, 7.319], [9.9, 5.67, 8.021], [2.682, 9.951, 12.331], [8.487, 9.474, 12.692], [10.489, 1.35, 7.303], [3.357, 1.663, 6.023], [1.933, 6.257, 11.1], [8.288, 2.269, 6.383], [0.896, 7.138, 14.484], [3.504, 6.083, 11.273], [9.308, 0.327, 12.584], [7.737, 7.771, 10.262], [9.252, 4.658, 5.533], [2.946, 2.609, 7.304], [0.332, 9.541, 5.872], [3.02, 0.992, 12.749], [2.288, 4.052, 7.632], [7.985, 3.82, 6.065], [8.599, 2.178, 9.019], [8.058, 3.026, 10.298], [4.647, 9.438, 7.104], [2.828, 10.404, 9.201], [0.233, 6.815, 5.85], [1.908, 10.267, 7.822], [6.268, 4.406, 8.308], [8.918, 1.454, 7.622], [4.84, 5.424, 5.701], [0.612, 8.166, 13.18], [10.433, 8.205, 8.099], [3.899, 9.041, 12.894], [6.724, 3.932, 9.777], [7.622, 9.087, 7.378], [9.159, 6.995, 10.165], [4.16, 0.255, 6.251], [5.475, 5.844, 8.275], [0.171, 3.712, 11.701], [4.175, 7.852, 6.857], [10.364, 5.351, 6.488], [8.543, 8.26, 6.326], [1.026, 4.237, 6.631], [3.362, 1.707, 14.18], [1.683, 8.213, 18.193], [4.233, 2.712, 5.107], [7.357, 2.38, 11.596], [5.255, 3.833, 5.722], [3.057, 2.388, 19.721], [6.606, 0.909, 23.903], [6.791, 2.662, 19.834], [6.609, 4.408, 23.912], [1.355, 0.907, 23.903], [9.907, 3.647, 16.005], [2.65, 9.649, 23.534], [3.028, 9.604, 19.804], [6.689, 6.151, 19.844], [9.376, 2.657, 22.144], [6.767, 3.347, 14.173], [8.022, 1.12, 19.836], [7.276, 9.607, 13.742], [9.048, 7.909, 23.955], [6.654, 6.155, 21.951], [1.098, 2.606, 19.684], [5.434, 4.346, 20.243], [6.651, 9.658, 21.946], [0.92, 6.238, 19.617], [0.362, 4.407, 20.307], [9.558, 9.844, 18.721], [2.858, 6.204, 19.209], [6.655, 2.665, 21.949], [0.238, 7.95, 20.361], [8.986, 4.379, 17.829], [1.403, 6.153, 21.951], [2.653, 2.652, 23.537], [6.607, 7.91, 23.904], [3.862, 0.765, 18.758], [7.967, 4.527, 19.654], [7.902, 9.655, 23.529], [4.123, 9.651, 22.144], [10.489, 0.906, 22.429], [7.903, 2.655, 23.533], [7.123, 1.148, 15.887], [7.903, 6.156, 23.536], [2.652, 6.15, 23.538], [10.488, 7.906, 22.43], [3.796, 7.903, 23.961], [0.949, 9.722, 19.571], [3.801, 4.401, 23.963], [1.08, 5.036, 11.758], [5.237, 7.903, 22.433], [10.16, 3.486, 13.207], [4.125, 6.153, 22.15], [8.404, 1.001, 17.592], [1.354, 7.902, 23.906], [10.492, 4.406, 22.434], [9.885, 2.477, 18.308], [7.839, 9.536, 19.737], [9.047, 0.903, 23.954], [9.374, 9.657, 22.138], [7.296, 2.792, 17.826], [3.795, 0.898, 23.956], [1.405, 2.662, 21.95], [0.304, 0.922, 20.417], [7.105, 9.888, 17.952], [5.352, 1.131, 20.126], [0.847, 2.075, 16.665], [5.242, 4.405, 22.437], [1.67, 0.796, 18.141], [5.666, 2.605, 15.655], [7.629, 5.585, 16.972], [4.128, 2.655, 22.15], [1.401, 9.654, 21.947], [9.051, 4.404, 23.957], [5.237, 0.903, 22.431], [5.278, 7.789, 20.306], [3.878, 8.025, 18.881], [1.358, 4.405, 23.911], [4.362, 9.458, 17.594], [9.375, 6.156, 22.147], [5.834, 0.43, 11.226], [3.848, 4.206, 18.332], [1.194, 7.782, 16.364], [9.799, 0.885, 16.142], [4.552, 2.082, 17.422], [9.516, 8.248, 13.127], [4.579, 0.901, 14.937], [5.908, 9.491, 15.66], [4.125, 3.148, 14.074], [8.627, 1.873, 14.019], [5.072, 7.9, 11.713], [1.676, 3.558, 17.837], [5.259, 4.56, 16.364], [5.385, 4.167, 12.302], [10.314, 5.851, 18.033], [8.004, 7.567, 19.806], [0.078, 5.144, 14.742], [2.047, 1.864, 15.112]]}, "structure_after_r2SCAN": {"cell_angstrom": [10.5, 10.5, 29.0], "elements": "O O Si O O Si O Si Si O O O Si O O O O O O O O O O Si O O O O O Si Si O Si Si O O O O Si O O O O Si Si O Si Si Si O O Si Si O Si O O O Si O O O Si O Si O O Si O O O Si O O Hf O O O Hf O Hf O O O O O O Hf O O Hf O O O O O Hf O Hf O Hf O Hf O Hf Hf O Hf Hf Hf O Hf O O Hf O O Hf O Hf O Hf O O O O O O O O Hf Hf O Hf O O O O Hf O Hf O O O Hg La Hg O O O O La O La Hg O O La O O Hg O", "tags": "101110010000011110111100011001100101111000100010100000101101001000011010121221211211122112111121122211222212222121212122112212211112111222211212111111111111111111", "positions_angstrom": [[7.905, 9.137, 11.167], [4.267, 9.809, 8.645], [2.511, 2.82, 10.304], [1.104, 7.559, 11.792], [1.102, 2.51, 11.07], [1.011, 0.326, 6.598], [6.202, 9.382, 6.725], [5.871, 6.427, 16.312], [4.406, 6.244, 7.067], [1.91, 1.123, 5.496], [3.037, 5.492, 7.457], [6.726, 3.792, 5.037], [10.164, 8.204, 6.485], [1.288, 6.589, 9.553], [5.175, 6.971, 17.763], [3.782, 3.355, 11.097], [9.159, 3.704, 11.015], [7.624, 4.59, 7.455], [2.343, 9.853, 10.6], [5.631, 7.529, 15.178], [1.63, 9.567, 13.223], [3.058, 1.482, 9.566], [8.337, 10.475, 7.715], [10.288, 6.881, 9.027], [7.386, 8.302, 8.764], [2.01, 3.909, 9.199], [6.617, 6.813, 10.893], [5.408, 3.419, 7.319], [9.9, 5.67, 8.021], [2.674, 10.242, 12.165], [8.543, 9.766, 12.549], [10.489, 1.35, 7.303], [3.357, 1.663, 6.023], [1.784, 6.287, 11.063], [8.288, 2.269, 6.383], [0.93, 7.258, 14.347], [3.362, 6.213, 11.369], [9.402, 0.578, 12.34], [7.754, 7.805, 10.265], [9.252, 4.658, 5.533], [2.946, 2.609, 7.304], [0.332, 9.541, 5.872], [2.879, 1.263, 12.656], [2.288, 4.052, 7.632], [7.985, 3.82, 6.065], [8.599, 2.178, 9.019], [7.944, 2.907, 10.3], [4.647, 9.438, 7.104], [2.833, 10.465, 9.15], [0.233, 6.815, 5.85], [1.908, 10.267, 7.822], [6.268, 4.406, 8.308], [8.918, 1.454, 7.622], [4.84, 5.424, 5.701], [0.614, 8.3, 13.086], [10.433, 8.205, 8.099], [4.246, 9.662, 12.347], [6.698, 3.907, 9.783], [7.622, 9.087, 7.378], [9.172, 7.012, 10.181], [4.16, 0.255, 6.251], [5.475, 5.844, 8.275], [0.143, 3.631, 11.75], [4.175, 7.852, 6.857], [10.364, 5.351, 6.488], [8.543, 8.26, 6.326], [1.026, 4.237, 6.631], [3.26, 1.974, 14.114], [1.316, 8.785, 17.966], [4.233, 2.712, 5.107], [7.144, 2.091, 11.447], [5.255, 3.833, 5.722], [2.752, 2.98, 19.386], [6.241, 1.474, 23.607], [6.436, 3.205, 19.556], [6.244, 4.973, 23.617], [0.99, 1.472, 23.608], [9.479, 3.987, 15.768], [2.285, 10.214, 23.238], [2.721, 10.139, 19.526], [6.343, 6.703, 19.554], [9.011, 3.222, 21.848], [6.596, 3.58, 13.903], [7.69, 1.691, 19.62], [7.285, 10.083, 13.532], [8.682, 8.474, 23.66], [6.289, 6.72, 21.655], [0.779, 3.166, 19.423], [5.082, 4.911, 19.917], [6.286, 10.224, 21.65], [0.6, 6.789, 19.347], [-0.016, 4.963, 19.977], [9.214, 10.388, 18.554], [2.524, 6.73, 18.854], [6.29, 3.23, 21.653], [-0.108, 8.488, 20.078], [8.718, 4.89, 17.612], [1.038, 6.718, 21.655], [2.288, 3.218, 23.241], [6.242, 8.475, 23.608], [3.515, 1.299, 18.497], [7.614, 5.056, 19.345], [7.537, 10.22, 23.234], [3.758, 10.216, 21.848], [10.124, 1.472, 22.134], [7.538, 3.22, 23.238], [7.0, 1.498, 15.714], [7.538, 6.72, 23.24], [2.286, 6.715, 23.243], [10.123, 8.47, 22.134], [3.431, 8.468, 23.665], [0.616, 10.269, 19.362], [3.436, 4.966, 23.667], [0.951, 5.029, 11.628], [4.872, 8.468, 22.137], [10.366, 3.448, 13.306], [3.76, 6.718, 21.854], [8.19, 1.466, 17.455], [0.99, 8.467, 23.61], [10.127, 4.971, 22.138], [9.589, 2.981, 18.076], [7.492, 10.071, 19.634], [8.682, 1.468, 23.659], [9.009, 10.222, 21.842], [6.943, 3.272, 17.509], [3.43, 1.462, 23.661], [1.04, 3.228, 21.654], [-0.018, 1.498, 20.139], [6.77, 10.406, 17.834], [5.006, 1.668, 19.843], [0.602, 2.495, 16.414], [4.877, 4.97, 22.142], [1.363, 1.325, 17.93], [5.599, 2.987, 15.586], [7.415, 6.086, 16.673], [3.763, 3.22, 21.854], [1.036, 10.219, 21.651], [8.686, 4.969, 23.661], [4.872, 1.468, 22.135], [4.935, 8.325, 19.995], [3.526, 8.563, 18.607], [0.993, 4.97, 23.616], [4.038, 9.949, 17.289], [9.01, 6.721, 21.851], [5.723, 0.623, 11.957], [3.53, 4.744, 17.974], [0.967, 8.126, 16.172], [9.6, 1.25, 15.984], [4.233, 2.541, 17.104], [9.541, 8.597, 13.183], [4.6, 1.187, 14.655], [5.824, 9.842, 15.674], [3.871, 3.484, 14.048], [8.52, 2.091, 13.889], [4.9, 7.89, 11.358], [1.345, 4.088, 17.479], [5.101, 5.002, 16.061], [5.16, 4.487, 12.33], [10.032, 6.397, 17.718], [7.669, 8.114, 19.586], [-0.068, 5.422, 14.682], [1.976, 1.937, 15.075]]}, "run_times": ["melt and quench of 2 cells with the learned potential PET-MAD, 64 runs (162 atoms): 2,483 to 5,645 s each on 4 vCPUs (AMD EPYC, Intel Xeon).", "r²SCAN relaxation, 117 runs (162 atoms): 129 to 1,489 s each on 16 vCPUs (AMD EPYC, Intel Xeon).", "HSE06 single point, 3 runs (162 atoms): 426 to 849 s each on 16 vCPUs (AMD EPYC, Intel Xeon)."]}